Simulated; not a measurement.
{"formula": "Ba5In5O12", "space_group": "P-1", "property": "orbital make-up of the electronic states", "method": {"name": "r²SCAN, with Löwdin's projections of the states", "program": "our DFT code", "known_error": "In our tests on 61 crystals, our DFT code and VASP agreed within 0.05 eV on a centre and 1 point on a share nine times in ten, but another choice of orbitals often changes a share by 10 to 60% of itself, and typically moves a centre by 0.1 eV, or by 0.3 for an early metal's d and 0.7 for a metal's p."}, "notes": ["Our DFT code projects the states on free atoms' orbitals, made orthogonal by Löwdin's method, and our own script averages over energy, so counts and shares are approximate.", "A shell's centre is the mean energy of the middle 80% of its filled states, over all its element's atoms, and its marks are the means around their 10% and 90% points. Its count includes its share of the bonds, so a formally empty shell has one too.", "What a shell has below the lowest energy that is counted, as in the 2s bands of N, O and F, is left out, so its count can be short.", "Energies are from the Fermi level, and states are counted down to −12 eV, or −17 for Ba 5p and In 5s. A shell may have gaps between its marks, so its centre is a mean and needn't be a level. Weight in a distant band can pull a mark far out, and the centre too.", "Densities of states are of both spins, and are converged to about 5%, except beside narrow peaks and in dips. Those at the Fermi level are averaged over about 0.1 eV, so beside a steep edge they take in its tail.", "The rest of the states lies in shells that aren't named, such as most elements' outer s, or in no orbital, as between the atoms. Most metals' empty p shells aren't projected on, so their neighbours' counts and shares take in part of that weight.", "The empty d shell of Ba is projected on for the shares, and not for the counts.", "The d shell of Ba is wide enough to take in part of the neighbours' states, so its weight at the Fermi level can be too high.", "These states are calculated without spin–orbit coupling, which would split Ba 5p and In 5p."], "values": {"filled_shells": {"Ba 5p": {"electrons_per_atom": 5.9, "centre_eV": -13.01, "lower_mark_eV": -13.3, "upper_mark_eV": -12.3}, "In 5s": {"electrons_per_atom": 0.7, "centre_eV": -6.81, "lower_mark_eV": -8.3, "upper_mark_eV": -2.6}, "In 5p": {"electrons_per_atom": 0.8, "centre_eV": -4.77, "lower_mark_eV": -6.2, "upper_mark_eV": -3.2}, "O 2p": {"electrons_per_atom": 5.1, "centre_eV": -3.75, "lower_mark_eV": -6.0, "upper_mark_eV": -2.7}}, "states_at_the_fermi_level_per_eV_per_atom": 0.077, "mean_states_per_eV_per_atom_in_ranges_from_the_fermi_level": {"−1.5 to 0 eV": 0.03, "−0.3 to 0 eV": 0.067, "0 to 0.3 eV": 0.09, "0 to 1.5 eV": 0.13}, "shares_at_the_fermi_level_percent": {"O 2p": 29, "In 5s": 23, "In 5p": 16, "Ba 5d": 11, "the rest": 21}, "states_at_the_fermi_level_per_eV_per_atom_of_its_element": {"Ba 5d": 0.037, "In 5s": 0.078, "In 5p": 0.053, "O 2p": 0.041}}, "structure": {"cell": {"a": 5.935, "b": 7.238, "c": 9.609, "alpha": 72, "beta": 72.67, "gamma": 88.44}, "sites": [["Ba", "1a", 0, 0, 0], ["Ba", "2i", 0.2008, 0.7876, 0.5995], ["Ba", "2i", 0.3901, 0.5988, 0.2009], ["In", "1c", 0, 0.5, 0], ["In", "2i", 0.1795, 0.2756, 0.6078], ["In", "2i", 0.4093, 0.0863, 0.2073], ["O", "1d", 0.5, 0, 0], ["O", "1g", 0, 0.5, 0.5], ["O", "2i", 0.0552, 0.9718, 0.2713], ["O", "2i", 0.1052, 0.4041, 0.7994], ["O", "2i", 0.3131, 0.2171, 0.3907], ["O", "2i", 0.3155, 0.6845, 0.9122], ["O", "2i", 0.4797, 0.1723, 0.6663]], "relaxed_in": "r²SCAN", "starting_structure": "a calculated one from the Materials Project"}, "ground_state": {"method": "r²SCAN", "program": "our DFT code", "energy_above_hull_meV_per_atom": 76, "magnetic_order": "none"}, "notes_on_the_results": {"notes": ["Within 1.5 eV of the Fermi level the density of states, per eV and atom and averaged over about 0.1 eV, is highest (0.21) at +0.75 eV. It stays above half of that from +0.23 to +0.93 eV. Unaveraged, it is under 0.002, as in a gap or a very light band, from about −2.17 to −1.32 eV.", "The remaining notes are on the crystal's structure and ground state.", "The ground state's Fermi level lies about 1.4 eV above a gap of about 0.8 eV, with 1 electron between them for every 22 atoms."]}, "run_times": {"this_property": ["Our DFT code, r²SCAN single point with density of states, 2 runs (22 atoms, 140 k-points, 960-point k-mesh for the density of states): 2.5 min each on 16 vCPUs (AMD EPYC).", "Of these, the runs added for the analysis of the shells (methods run: r²SCAN) used 40 vCPU-minutes.", "Of these, the runs added for the analysis of the Fermi level (methods run: r²SCAN) used 39 vCPU-minutes.", "A calculation may also rest on runs that weren't added for it."]}}